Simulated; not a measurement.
{"material": "amorphous Nb₀.₈Si₀.₂O₂.₄ on GaP", "family": "amorphous insulators on silicon, germanium and other cubic channels", "design": {"channel": "GaP", "host": "Nb", "guest": "Si", "share": 0.2, "nitrogen": 0}, "what": "one periodic stack of amorphous Nb₀.₈Si₀.₂O₂.₄ and GaP(001), with two interfaces", "formula": "Ga48Nb28O96P40Si7", "method": "A stack is periodic, with two abrupt interfaces on GaP(001), and has no native oxide, interlayer, hydrogen or fixed charge. Both of the channel's faces end in Ga. The insulator has just enough extra anions to take the electrons of the faces' cut bonds. The insulator was melted and quenched between the faces by the learned potential PET-MAD, with every mass set to 25 u, under restraints that keep the channel whole, its back bonds free of anions, the anions apart and the film unpolarised. Then r²SCAN relaxed it for up to about eight steps at one k-point, with the channel's inner planes held, and lined up the two sides by the potentials at their atoms. The insulator's edges are medians over 6 cells of the glass alone, which PET-MAD quenched and r²SCAN relaxed. They are from PBE0 with 1/ε∞ of exact exchange, in one snapshot of PET-MAD's zero-point and 300 K vibrations. The channel's edges are HSE06's at r²SCAN's lattice, with the valence edge raised as spin–orbit coupling raises r²SCAN's. The code is our DFT code, but for the channel's lattice and spin–orbit shift and the glass's ε∞, which are VASP's.", "check_against_measurements": {"summary": "This method failed its check, against internal photoemission from one group on 12 channels and photoemission from seven groups on silicon. Between channels, a change in the insulator's conduction edge over the channel's valence edge was 0.68 eV off (root mean square), where 0.5 was allowed and predicting no change gives 0.70. A change of insulator was 0.69 eV off for electrons, against 0.64, and 0.87 for holes, against 0.92. Without silica, both were about twice as far off as predicting no change. Against internal photoemission, the conduction edges of insulators other than silica lay 0.5 eV too low on silicon, on average, and 0.5 eV too high on germanium. Barriers for holes were 0.7 eV too high on average, and Al₂O₃'s and HfO₂'s on silicon 0.9 to 2.3 eV too high. Nine of the alloy channels weren't compared, SiGe among them. The channel's gap, which the barrier for electrons subtracts, is unchecked, as are the density, the permittivity and the bonds.", "properties": {}}, "caveats": ["The potential feels no long-range field, and it sets where the ions near the interface end up, and so the interface's dipole. Melting eight pairs again in r²SCAN moved their mean barriers by up to 0.7 eV, and the standard errors leave that out.", "A stack has a gap if r²SCAN gives it over 0.3 eV at its one k-point. The others are averaged in, and the mean is unsound if they are the majority.", "By our own rule, a cell is partly crystallised if its cations' strongest Bragg peak is over half a perfect crystal's. Glassy ones have 0.15 to 0.4 of it, and some lie between.", "The hybrid's gaps of these glasses can miss those of real films by about 2 eV either way. Silica's is 9.9 eV against a measured 8.9 (Afanas'ev and Stesmans, 2000)."], "this_stack": {"electron_barrier_ev": 0.205, "hole_barrier_ev": 3.253, "r2scan_gap_at_one_k_point_ev": 1.69}, "mean_of_all_stacks": {"electron_barrier_ev": 0.018, "hole_barrier_ev": 3.44, "percent_with_a_gap": 90.0}, "partly_crystallised": false, "strongest_bragg_peak_of_the_cations": 0.4, "mean_atom_of_the_channel_faces": {"bonds_to_insulator_anions": 1.938, "bonds_to_insulator_cations": 0.062, "bonds_along_the_face": 0.0, "share_with_under_four_bonds": 0.062}, "largest_force_left_ev_angstrom": 0.651, "quench_ps": 14.1, "structure_from_learned_potential": {"lattice_angstrom": [[10.9, 0.0, 0.0], [0.0, 10.9, 0.0], [0.0, 0.0, 34.455]], "sites_fractional": [["Ga", 0.9749, 0.9742, 0.3884], ["Ga", 0.2754, 0.2752, 0.4022], ["Ga", 0.9821, 0.4613, 0.3849], ["Ga", 0.2671, 0.7565, 0.3956], ["Ga", 0.4793, 0.982, 0.397], ["Ga", 0.7716, 0.2757, 0.3954], ["Ga", 0.4927, 0.47, 0.3999], ["Ga", 0.7694, 0.7687, 0.4011], ["P", 0.1418, 0.3698, 0.3542], ["P", 0.3664, 0.1223, 0.3591], ["P", 0.1278, 0.8663, 0.3558], ["P", 0.3776, 0.6133, 0.3588], ["P", 0.6297, 0.3788, 0.3554], ["P", 0.8646, 0.1235, 0.3548], ["P", 0.6236, 0.8703, 0.3594], ["P", 0.873, 0.624, 0.3583], ["Ga", 0.9993, 0.2449, 0.3167], ["Ga", 0.248, 0.9993, 0.317], ["Ga", 0.0002, 0.7444, 0.3168], ["Ga", 0.2531, 0.5041, 0.3154], ["Ga", 0.499, 0.2465, 0.3184], ["Ga", 0.7417, 0.9967, 0.3168], ["Ga", 0.4998, 0.746, 0.3185], ["Ga", 0.7494, 0.5027, 0.3158], ["P", 0.125, 0.125, 0.2768], ["P", 0.375, 0.375, 0.2768], ["P", 0.125, 0.625, 0.2768], ["P", 0.375, 0.875, 0.2768], ["P", 0.625, 0.125, 0.2768], ["P", 0.875, 0.375, 0.2768], ["P", 0.625, 0.625, 0.2768], ["P", 0.875, 0.875, 0.2768], ["Ga", 0.0, 0.0, 0.2373], ["Ga", 0.25, 0.25, 0.2373], ["Ga", 0.0, 0.5, 0.2373], ["Ga", 0.25, 0.75, 0.2373], ["Ga", 0.5, 0.0, 0.2373], ["Ga", 0.75, 0.25, 0.2373], ["Ga", 0.5, 0.5, 0.2373], ["Ga", 0.75, 0.75, 0.2373], ["P", 0.125, 0.375, 0.1977], ["P", 0.375, 0.125, 0.1977], ["P", 0.125, 0.875, 0.1977], ["P", 0.375, 0.625, 0.1977], ["P", 0.625, 0.375, 0.1977], ["P", 0.875, 0.125, 0.1977], ["P", 0.625, 0.875, 0.1977], ["P", 0.875, 0.625, 0.1977], ["Ga", 0.0, 0.25, 0.1582], ["Ga", 0.25, 0.0, 0.1582], ["Ga", 0.0, 0.75, 0.1582], ["Ga", 0.25, 0.5, 0.1582], ["Ga", 0.5, 0.25, 0.1582], ["Ga", 0.75, 0.0, 0.1582], ["Ga", 0.5, 0.75, 0.1582], ["Ga", 0.75, 0.5, 0.1582], ["P", 0.125, 0.125, 0.1186], ["P", 0.375, 0.375, 0.1186], ["P", 0.125, 0.625, 0.1186], ["P", 0.375, 0.875, 0.1186], ["P", 0.625, 0.125, 0.1186], ["P", 0.875, 0.375, 0.1186], ["P", 0.625, 0.625, 0.1186], ["P", 0.875, 0.875, 0.1186], ["Ga", 0.9972, 0.004, 0.0815], ["Ga", 0.2561, 0.249, 0.0769], ["Ga", 0.0064, 0.4938, 0.0766], ["Ga", 0.2563, 0.7423, 0.0807], ["Ga", 0.506, 0.0016, 0.0762], ["Ga", 0.7467, 0.2536, 0.0771], ["Ga", 0.5072, 0.4947, 0.0791], ["Ga", 0.7533, 0.7454, 0.0766], ["P", 0.142, 0.3731, 0.0328], ["P", 0.3807, 0.1256, 0.0356], ["P", 0.1241, 0.8715, 0.0489], ["P", 0.3868, 0.6247, 0.0401], ["P", 0.6123, 0.3658, 0.0376], ["P", 0.8856, 0.1318, 0.04], ["P", 0.6399, 0.882, 0.0336], ["P", 0.8776, 0.6133, 0.0371], ["Ga", 0.0373, 0.2181, 0.9971], ["Ga", 0.2386, 0.9925, 0.0079], ["Ga", 0.011, 0.7515, 0.0069], ["Ga", 0.2989, 0.4817, 0.9964], ["Ga", 0.4894, 0.2311, 0.9841], ["Ga", 0.8011, 0.9876, 0.9969], ["Ga", 0.4886, 0.7732, 0.0007], ["Ga", 0.7348, 0.493, 0.9997], ["Nb", 0.2728, 0.7451, 0.9478], ["O", 0.6525, 0.1597, 0.5071], ["Nb", 0.3307, 0.4198, 0.9098], ["O", 0.6648, 0.6168, 0.9706], ["Nb", 0.8816, 0.1286, 0.703], ["O", 0.4553, 0.5333, 0.8156], ["O", 0.2346, 0.9524, 0.8143], ["O", 0.6727, 0.2846, 0.4386], ["O", 0.5616, 0.2348, 0.8172], ["O", 0.5454, 0.0565, 0.6175], ["O", 0.2871, 0.9399, 0.4962], ["Nb", 0.9327, 0.3926, 0.649], ["O", 0.3216, 0.7078, 0.5315], ["Nb", 0.6414, 0.206, 0.6232], ["O", 0.4311, 0.1578, 0.9337], ["O", 0.9169, 0.3429, 0.4153], ["O", 0.7224, 0.6921, 0.4449], ["O", 0.9343, 0.6544, 0.8531], ["Si", 0.6065, 0.6451, 0.4684], ["O", 0.6353, 0.0033, 0.8023], ["O", 0.0432, 0.8107, 0.8005], ["Si", 0.8249, 0.4091, 0.7844], ["O", 0.0163, 0.035, 0.6906], ["O", 0.7154, 0.3255, 0.7674], ["Si", 0.1892, 0.8289, 0.794], ["O", 0.6414, 0.2556, 0.9013], ["Nb", 0.4949, 0.1677, 0.8857], ["O", 0.2561, 0.7074, 0.8109], ["O", 0.5822, 0.0171, 0.8782], ["O", 0.6476, 0.5786, 0.5093], ["O", 0.1419, 0.6867, 0.98], ["O", 0.2073, 0.2136, 0.5626], ["O", 0.2003, 0.3192, 0.9121], ["O", 0.1203, 0.1121, 0.4981], ["O", 0.755, 0.5564, 0.895], ["O", 0.4566, 0.3548, 0.751], ["O", 0.5122, 0.5708, 0.5744], ["O", 0.0571, 0.08, 0.421], ["O", 0.4227, 0.3297, 0.4218], ["Nb", 0.8038, 0.21, 0.5347], ["O", 0.0407, 0.7178, 0.7121], ["O", 0.7679, 0.3751, 0.5411], ["O", 0.0427, 0.3522, 0.6069], ["O", 0.4863, 0.5703, 0.893], ["Si", 0.8642, 0.5273, 0.864], ["O", 0.3466, 0.3931, 0.6839], ["O", 0.8685, 0.5119, 0.7526], ["O", 0.3507, 0.136, 0.7619], ["O", 0.2723, 0.1544, 0.6908], ["Si", 0.1772, 0.774, 0.7088], ["O", 0.2836, 0.3169, 0.8075], ["O", 0.8708, 0.5486, 0.6633], ["O", 0.5208, 0.5573, 0.443], ["Nb", 0.2794, 0.1058, 0.5227], ["O", 0.288, 0.5955, 0.6154], ["O", 0.2843, 0.5556, 0.9462], ["O", 0.6484, 0.1702, 0.9743], ["O", 0.7951, 0.4759, 0.8251], ["Nb", 0.441, 0.3673, 0.8075], ["O", 0.6547, 0.7924, 0.8952], ["O", 0.9434, 0.8732, 0.8924], ["O", 0.3014, 0.745, 0.8926], ["O", 0.7898, 0.328, 0.6317], ["O", 0.924, 0.8712, 0.9798], ["Nb", 0.0135, 0.9683, 0.9344], ["Nb", 0.388, 0.6811, 0.5795], ["Nb", 0.2563, 0.5216, 0.6666], ["O", 0.4044, 0.3749, 0.9669], ["O", 0.3386, 0.8682, 0.9861], ["O", 0.4651, 0.7244, 0.9503], ["Nb", 0.3608, 0.6508, 0.8503], ["O", 0.7412, 0.1397, 0.5812], ["O", 0.879, 0.879, 0.4168], ["Si", 0.4288, 0.9855, 0.6006], ["O", 0.5289, 0.2434, 0.6687], ["O", 0.4847, 0.7868, 0.8353], ["O", 0.8664, 0.214, 0.8857], ["O", 0.2706, 0.6592, 0.699], ["O", 0.1127, 0.0727, 0.981], ["O", 0.9661, 0.191, 0.5573], ["O", 0.3784, 0.8656, 0.4212], ["O", 0.1654, 0.3019, 0.4429], ["Nb", 0.4229, 0.2385, 0.7117], ["Nb", 0.9239, 0.8252, 0.8408], ["O", 0.934, 0.3116, 0.7922], ["O", 0.31, 0.0114, 0.6272], ["Si", 0.0779, 0.2205, 0.5862], ["Nb", 0.346, 0.7954, 0.4772], ["Nb", 0.9794, 0.1477, 0.8051], ["O", 0.5166, 0.3672, 0.5083], ["O", 0.235, 0.7068, 0.4476], ["Nb", 0.8884, 0.6316, 0.713], ["O", 0.4439, 0.8335, 0.5984], ["O", 0.8865, 0.2029, 0.4843], ["Nb", 0.0409, 0.1949, 0.4581], ["O", 0.3719, 0.1909, 0.4903], ["O", 0.3962, 0.0329, 0.5576], ["O", 0.5631, 0.135, 0.7327], ["O", 0.7745, 0.7379, 0.7161], ["O", 0.4347, 0.3396, 0.8714], ["O", 0.2655, 0.517, 0.8688], ["O", 0.761, 0.117, 0.6678], ["Nb", 0.6533, 0.1541, 0.7761], ["O", 0.9105, 0.0074, 0.8267], ["O", 0.365, 0.1181, 0.8493], ["O", 0.0979, 0.1987, 0.8417], ["Nb", 0.5487, 0.2154, 0.4669], ["Nb", 0.6037, 0.4458, 0.5431], ["O", 0.9709, 0.4332, 0.8788], ["Nb", 0.2602, 0.1268, 0.8059], ["Nb", 0.0232, 0.2705, 0.8951], ["O", 0.9424, 0.2888, 0.6931], ["Nb", 0.6179, 0.6439, 0.9185], ["O", 0.2201, 0.8372, 0.7482], ["O", 0.1574, 0.875, 0.9356], ["O", 0.7621, 0.8067, 0.8252], ["O", 0.5785, 0.326, 0.5905], ["O", 0.5153, 0.76, 0.4821], ["O", 0.8459, 0.0617, 0.9493], ["Nb", 0.6157, 0.8831, 0.8455], ["O", 0.0893, 0.1241, 0.6225], ["O", 0.1006, 0.4751, 0.6709], ["O", 0.7758, 0.3839, 0.9607], ["O", 0.1884, 0.8721, 0.6741], ["Nb", 0.767, 0.2314, 0.9379], ["O", 0.0679, 0.0934, 0.9052], ["O", 0.827, 0.1096, 0.7559], ["O", 0.0992, 0.1089, 0.7711], ["Nb", 0.1806, 0.0446, 0.6624], ["O", 0.5294, 0.0734, 0.439], ["O", 0.9781, 0.2735, 0.9492]]}, "structure_after_r2scan": {"lattice_angstrom": [[10.9, 0.0, 0.0], [0.0, 10.9, 0.0], [0.0, 0.0, 34.455]], "sites_fractional": [["Ga", 0.9715, 0.974, 0.3885], ["Ga", 0.2725, 0.2751, 0.402], ["Ga", 0.9816, 0.4623, 0.385], ["Ga", 0.2644, 0.7511, 0.3945], ["Ga", 0.4744, 0.9758, 0.3959], ["Ga", 0.7689, 0.2723, 0.3946], ["Ga", 0.489, 0.4711, 0.4008], ["Ga", 0.7676, 0.7683, 0.4019], ["P", 0.1402, 0.3695, 0.3538], ["P", 0.365, 0.1217, 0.3592], ["P", 0.1268, 0.8669, 0.3563], ["P", 0.376, 0.61, 0.358], ["P", 0.6279, 0.3805, 0.3562], ["P", 0.8617, 0.122, 0.3539], ["P", 0.6233, 0.8687, 0.3594], ["P", 0.8718, 0.6236, 0.3587], ["Ga", 0.9979, 0.2442, 0.3164], ["Ga", 0.2472, 0.9988, 0.3168], ["Ga", 0.9996, 0.7447, 0.3168], ["Ga", 0.2516, 0.5026, 0.3146], ["Ga", 0.4988, 0.2467, 0.3185], ["Ga", 0.7399, 0.9947, 0.3161], ["Ga", 0.4992, 0.7449, 0.3182], ["Ga", 0.7489, 0.5021, 0.3159], ["P", 0.125, 0.125, 0.2768], ["P", 0.375, 0.375, 0.2768], ["P", 0.125, 0.625, 0.2768], ["P", 0.375, 0.875, 0.2768], ["P", 0.625, 0.125, 0.2768], ["P", 0.875, 0.375, 0.2768], ["P", 0.625, 0.625, 0.2768], ["P", 0.875, 0.875, 0.2768], ["Ga", 0.0, 0.0, 0.2373], ["Ga", 0.25, 0.25, 0.2373], ["Ga", 0.0, 0.5, 0.2373], ["Ga", 0.25, 0.75, 0.2373], ["Ga", 0.5, 0.0, 0.2373], ["Ga", 0.75, 0.25, 0.2373], ["Ga", 0.5, 0.5, 0.2373], ["Ga", 0.75, 0.75, 0.2373], ["P", 0.125, 0.375, 0.1977], ["P", 0.375, 0.125, 0.1977], ["P", 0.125, 0.875, 0.1977], ["P", 0.375, 0.625, 0.1977], ["P", 0.625, 0.375, 0.1977], ["P", 0.875, 0.125, 0.1977], ["P", 0.625, 0.875, 0.1977], ["P", 0.875, 0.625, 0.1977], ["Ga", 0.0, 0.25, 0.1582], ["Ga", 0.25, 0.0, 0.1582], ["Ga", 0.0, 0.75, 0.1582], ["Ga", 0.25, 0.5, 0.1582], ["Ga", 0.5, 0.25, 0.1582], ["Ga", 0.75, 0.0, 0.1582], ["Ga", 0.5, 0.75, 0.1582], ["Ga", 0.75, 0.5, 0.1582], ["P", 0.125, 0.125, 0.1186], ["P", 0.375, 0.375, 0.1186], ["P", 0.125, 0.625, 0.1186], ["P", 0.375, 0.875, 0.1186], ["P", 0.625, 0.125, 0.1186], ["P", 0.875, 0.375, 0.1186], ["P", 0.625, 0.625, 0.1186], ["P", 0.875, 0.875, 0.1186], ["Ga", 0.9939, 0.0059, 0.0818], ["Ga", 0.2528, 0.2518, 0.0775], ["Ga", 0.0025, 0.4976, 0.0765], ["Ga", 0.2515, 0.747, 0.0813], ["Ga", 0.5037, 0.0035, 0.0764], ["Ga", 0.7458, 0.2541, 0.0786], ["Ga", 0.5031, 0.4992, 0.0791], ["Ga", 0.7511, 0.7459, 0.0758], ["P", 0.1376, 0.378, 0.0341], ["P", 0.3754, 0.1285, 0.0362], ["P", 0.1177, 0.8728, 0.0488], ["P", 0.3805, 0.631, 0.0411], ["P", 0.6147, 0.3686, 0.0386], ["P", 0.8779, 0.1315, 0.0406], ["P", 0.6352, 0.8853, 0.0335], ["P", 0.8734, 0.6128, 0.0351], ["Ga", 0.0269, 0.2236, 0.0002], ["Ga", 0.231, 0.9958, 0.0083], ["Ga", 0.0048, 0.7556, 0.0057], ["Ga", 0.2857, 0.4971, 0.9973], ["Ga", 0.4908, 0.2517, 0.9909], ["Ga", 0.7936, 0.9916, 0.9959], ["Ga", 0.4771, 0.7809, 0.002], ["Ga", 0.7294, 0.4898, 0.9962], ["Nb", 0.2654, 0.7483, 0.9468], ["O", 0.6449, 0.147, 0.5046], ["Nb", 0.3558, 0.412, 0.9153], ["O", 0.652, 0.6245, 0.9746], ["Nb", 0.8452, 0.1273, 0.7013], ["O", 0.432, 0.5356, 0.8124], ["O", 0.2507, 0.9605, 0.8073], ["O", 0.6673, 0.2702, 0.4372], ["O", 0.4874, 0.1878, 0.8158], ["O", 0.505, 0.0552, 0.6155], ["O", 0.2722, 0.9349, 0.4911], ["Nb", 0.8947, 0.3849, 0.6464], ["O", 0.3063, 0.7054, 0.5294], ["Nb", 0.6072, 0.2006, 0.6201], ["O", 0.4065, 0.227, 0.9267], ["O", 0.9137, 0.3429, 0.415], ["O", 0.7145, 0.6953, 0.4456], ["O", 0.9279, 0.6676, 0.852], ["Si", 0.5984, 0.6478, 0.469], ["O", 0.6035, 0.9832, 0.8016], ["O", 0.0315, 0.8516, 0.806], ["Si", 0.7674, 0.4055, 0.7937], ["O", 0.9873, 0.0396, 0.6938], ["O", 0.6373, 0.3323, 0.7887], ["Si", 0.1751, 0.8423, 0.7938], ["O", 0.6323, 0.2155, 0.8932], ["Nb", 0.4506, 0.169, 0.8777], ["O", 0.2261, 0.7141, 0.8129], ["O", 0.5119, 0.0048, 0.8752], ["O", 0.6426, 0.5714, 0.5077], ["O", 0.1338, 0.6883, 0.9783], ["O", 0.1741, 0.1944, 0.5621], ["O", 0.1921, 0.3433, 0.9215], ["O", 0.1065, 0.1168, 0.4927], ["O", 0.7509, 0.5876, 0.8995], ["O", 0.4295, 0.3525, 0.7461], ["O", 0.5021, 0.5661, 0.5709], ["O", 0.0412, 0.0974, 0.4178], ["O", 0.4214, 0.3268, 0.4229], ["Nb", 0.7874, 0.1988, 0.5324], ["O", 0.9991, 0.6866, 0.7215], ["O", 0.7554, 0.3643, 0.5432], ["O", 0.9934, 0.3112, 0.6052], ["O", 0.4847, 0.549, 0.9012], ["Si", 0.8551, 0.5492, 0.8684], ["O", 0.2982, 0.3813, 0.6811], ["O", 0.7982, 0.494, 0.7568], ["O", 0.2868, 0.1559, 0.7552], ["O", 0.2422, 0.1338, 0.6842], ["Si", 0.1288, 0.7521, 0.7112], ["O", 0.2764, 0.3221, 0.8065], ["O", 0.8361, 0.5382, 0.6673], ["O", 0.5063, 0.5668, 0.443], ["Nb", 0.2561, 0.096, 0.521], ["O", 0.2787, 0.5924, 0.6135], ["O", 0.2842, 0.5573, 0.9462], ["O", 0.6255, 0.1702, 0.9708], ["O", 0.779, 0.4842, 0.8332], ["Nb", 0.435, 0.3695, 0.8033], ["O", 0.6298, 0.8064, 0.9004], ["O", 0.9377, 0.8821, 0.8955], ["O", 0.2915, 0.7423, 0.8925], ["O", 0.7456, 0.3321, 0.6319], ["O", 0.9203, 0.8809, 0.9799], ["Nb", 0.011, 0.9824, 0.9358], ["Nb", 0.3773, 0.6749, 0.5767], ["Nb", 0.2235, 0.5165, 0.6618], ["O", 0.4092, 0.3948, 0.9736], ["O", 0.3301, 0.8742, 0.9858], ["O", 0.4539, 0.7294, 0.9514], ["Nb", 0.333, 0.6412, 0.8486], ["O", 0.711, 0.1405, 0.5807], ["O", 0.8793, 0.8771, 0.4177], ["Si", 0.3964, 0.9672, 0.6014], ["O", 0.4976, 0.2367, 0.6685], ["O", 0.4776, 0.7552, 0.8382], ["O", 0.8654, 0.2379, 0.8814], ["O", 0.2246, 0.6415, 0.6991], ["O", 0.1056, 0.0814, 0.9821], ["O", 0.938, 0.1374, 0.555], ["O", 0.3779, 0.8562, 0.4195], ["O", 0.1626, 0.3119, 0.4422], ["Nb", 0.3835, 0.2342, 0.7089], ["Nb", 0.9077, 0.8421, 0.8441], ["O", 0.8686, 0.2958, 0.7968], ["O", 0.2807, 0.9623, 0.6303], ["Si", 0.0432, 0.185, 0.5846], ["Nb", 0.3379, 0.7886, 0.476], ["Nb", 0.9356, 0.1815, 0.8321], ["O", 0.5105, 0.3633, 0.5047], ["O", 0.2299, 0.6988, 0.4459], ["Nb", 0.8406, 0.612, 0.7175], ["O", 0.4395, 0.821, 0.597], ["O", 0.8814, 0.2277, 0.4853], ["Nb", 0.029, 0.2127, 0.4547], ["O", 0.3649, 0.1831, 0.494], ["O", 0.3498, 0.0096, 0.5592], ["O", 0.5108, 0.1183, 0.7348], ["O", 0.7353, 0.7272, 0.7175], ["O", 0.4372, 0.349, 0.8653], ["O", 0.2673, 0.5065, 0.8721], ["O", 0.734, 0.1129, 0.6633], ["Nb", 0.6065, 0.1307, 0.777], ["O", 0.8698, 0.0249, 0.8355], ["O", 0.2961, 0.1337, 0.8583], ["O", 0.0819, 0.2618, 0.8515], ["Nb", 0.5361, 0.2121, 0.4648], ["Nb", 0.5944, 0.439, 0.5411], ["O", 0.9586, 0.4619, 0.8891], ["Nb", 0.2247, 0.1405, 0.8043], ["Nb", 0.0331, 0.3096, 0.9041], ["O", 0.9065, 0.2899, 0.6914], ["Nb", 0.604, 0.6503, 0.923], ["O", 0.1843, 0.8265, 0.7472], ["O", 0.1525, 0.8859, 0.936], ["O", 0.7448, 0.8142, 0.8302], ["O", 0.547, 0.3221, 0.5873], ["O", 0.5091, 0.7611, 0.4848], ["O", 0.8329, 0.0688, 0.9481], ["Nb", 0.5884, 0.8719, 0.8497], ["O", 0.0598, 0.0847, 0.6196], ["O", 0.0663, 0.4786, 0.6556], ["O", 0.736, 0.3863, 0.9526], ["O", 0.1196, 0.8457, 0.6751], ["Nb", 0.7418, 0.2267, 0.9329], ["O", 0.0486, 0.1165, 0.9072], ["O", 0.7673, 0.1177, 0.7496], ["O", 0.0591, 0.1214, 0.7935], ["Nb", 0.1457, 0.0169, 0.6618], ["O", 0.5121, 0.069, 0.4389], ["O", 0.961, 0.2878, 0.9547]]}, "definitions": "The barrier for holes is the channel's valence edge less the insulator's, and that for electrons is the insulator's conduction edge less the channel's. By our own rule, the glass's valence edge passes over one filled level for every 20 anions, which in oxides usually puts it 0.2 to 0.7 eV under the highest, and with nitrogen can put it further. Its conduction edge passes over up to as many empty levels that are spread over fewer than ten atoms.", "run_times": ["r²SCAN and HSE06 on the channel's crystal in our DFT code (8 atoms): 15 s on 16 vCPUs (AMD EPYC).", "melt, quench and vibrations of the glass with PET-MAD, 6 runs (102 atoms): 1,927 to 2,257 s each on 4 vCPUs (AMD EPYC).", "r²SCAN relaxation of the glass in our DFT code, 6 runs (102 atoms): 293 to 1,144 s each on 16 vCPUs (AMD EPYC, Intel Xeon).", "levels of the glass in our DFT code, once with HSE06 and twice with dielectric-dependent PBE0, 6 runs (102 atoms): 356 to 1,213 s each on 16 vCPUs (AMD EPYC, Intel Xeon).", "melt and quench of the insulator on the channel with PET-MAD, 10 runs (219 atoms): 562 to 2,182 s each on 16 vCPUs (AMD EPYC, Intel Xeon).", "r²SCAN relaxation of the stack in our DFT code, 10 runs (219 atoms): 243 to 984 s each on 16 vCPUs (AMD EPYC, Intel Xeon)."]}